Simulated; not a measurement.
{"formula": "Ag2PdF6", "space_group": "P-31m", "property": "relaxed structure and formation energy", "method": {"name": "r²SCAN", "program": "dft", "known_error": "On oxides and halides in our tests, it missed measured formation enthalpies by 0.07 eV per atom and volumes by 1% on average. Its competing phases and elements may have used any of our builds. Put on one zero, their energies agreed within 0.13 meV per atom in nine of ten, but about one magnetic run in fifty ended in another state."}, "notes": ["The hull is built from a list of measured and predicted phases of these elements, in the same method. Most of those were relaxed by a learned potential and then loosely by DFT, which in a few left the potential's cell as it was.", "In our tests the cohesive energies of 22 transition metals missed by 0.4 eV per atom on average, and a compound carries its elements' errors in proportion.", "The formation energy is relative to fcc Ag, fcc Pd (ferromagnetic in r²SCAN, unlike the real metal; the moments lower that metal by about 10 meV per Pd atom) and F₂ molecules.", "r²SCAN puts Cu's and Ag's filled d levels too high, so such a compound's gap is typically 1 to 2 eV too narrow, and can close."], "values": {"formation_energy_eV_per_atom": -1.437, "energy_above_hull_meV_per_atom": 0, "cohesive_energy_eV_per_atom": 3.12, "band_gap_eV": 1.25, "gap_is_direct": false, "least_direct_gap_eV": 1.33, "density_g_per_cm3": 5.68, "volume_Å3_per_atom": 14.17, "magnetic_order": "none", "dimensions_of_bonding": 3, "is_polar": false, "nearest_neighbours_Å": {"Pd–F": 1.95, "Ag–F": 2.36}, "neighbours": {"Ag": "6 F at 2.36 Å and 3 Ag at 3.17 Å [AgF₆ octahedron, angles 82 to 96°]", "Pd": "6 F at 1.95 Å [PdF₆ octahedron]", "F": "1 Pd at 1.95 Å and 2 Ag at 2.36 Å"}, "lowest_mixture_of_other_formulas": [{"formula": "Ag3PdF8", "space_group": "R-3m", "share_of_atoms": 0.667, "formation_energy_eV_per_atom": -1.413, "structure_is_by_analogy": true}, {"formula": "AgPdF4", "space_group": "P2_1/c", "share_of_atoms": 0.333, "formation_energy_eV_per_atom": -1.418, "structure_is_from": "Alexandria"}], "energy_above_that_mixture_meV_per_atom": -22}, "structure": {"cell": {"a": 5.489, "c": 4.889}, "sites": [["Ag", "2c", "1/3", "2/3", 0], ["Pd", "1b", 0, 0, 0.5], ["F", "6k", 0.2909, 0, 0.2701]], "relaxed_in": "r²SCAN", "before_relaxation": {"source": "a guess, made by putting other elements into another crystal's structure, and relaxing or resizing it with learned potentials", "space_group": "P-3", "cell": {"a": 5.53, "c": 4.468}, "sites": [["Ag", "2d", "1/3", "2/3", 0.3632], ["Pd", "1a", 0, 0, 0], ["F", "6g", 0.085, 0.3284, 0.7649]]}}, "notes_on_the_results": {"notes": ["DFT reaches this structure both by itself and after a learned potential has taken the relaxation's first steps. No distortion of lower symmetry was looked for, except any that an order of spins or orbitals brings, so the crystal may be unstable against one.", "The crystal's relaxation began in space group P-3 with 9 atoms in the primitive cell, and ended within 0.03 Å of the higher symmetry of space group P-31m.", "Through its 6 F, Ag shares edges with 3 Ag, and corners with 6 Pd. Through its 6 F, Pd shares corners with 12 Ag.", "Another structure of this formula, one from OQMD in space group P4_2/mnm, lies 1 meV per atom above the crystal, which counts as a tie, and its volume is about 6% larger.", "No lower state came from starting with parallel or opposed spins.", "The band gap is indirect, from a point near k = (0.13, −0.06, 0.24) to a point near k = (0.39, 0.22, 0.49). The least direct gap lies at a point near k = (0.56, −0.27, 0.49). Here k is in the reciprocal axes of the conventional cell."]}, "run_times": {"relaxation_and_ground_state": ["The learned potential PET-MAD, first guess at the structure, which DFT may not use (9 atoms): 16 s on 4 vCPUs (AMD EPYC).", "r²SCAN single point, 4 runs (9 atoms): from 5 s (4×4×4 k-mesh, light settings) to 13 s (96 k-points, spin-polarised) on 4 vCPUs (AMD EPYC), summing to 34 s.", "r²SCAN relaxation, 4 runs (9 atoms): from 8 s (81 k-points, 2 steps) to 20 s (96 k-points, 12 steps) on 4 vCPUs (AMD EPYC), summing to 50 s.", "r²SCAN relaxation (9 atoms, 324 k-points, 2 steps): 7 s on 16 vCPUs (AMD EPYC).", "r²SCAN single point with band energies, 4 runs (9 atoms, 81 k-points): from 7 s (bands at 15 k-points) to 11 s (bands at 106 k-points) on 4 vCPUs (AMD EPYC), summing to 37 s.", "Together these used 11 vCPU-minutes."]}}